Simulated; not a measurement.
{"formula": "Sn(SO3)2", "space_group": "P2_1/c", "property": "point defect", "of": {"defect": "Hf on Sn's site"}, "method": {"name": "r²SCAN supercell at one k-point, searched from several starting structures in PBEsol, corrected for its size, and set against HSE06's band edges", "program": "VASP 6.6.1, with our DFT code for the band edges and the permittivity, and pydefect 0.10.1 for the correction"}, "notes": ["Charges from +2 to −2 were calculated, in a supercell of 72 atoms whose images lie 10.0 Å apart. There, at one mean-value k-point, away from Γ, VASP relaxed 17 defect structures with PBEsol, and then, with r²SCAN, the best at each charge that the defect held. A relaxation stops, often at its first step in the second functional, once it is predicted to gain under 4 meV more in the first or 8 meV in the second, and that gain is counted. One that runs out of steps may have up to 50 meV left. The size correction (after Kumagai and Oba) uses a static permittivity of 5.1 to 9.1 by axis.", "An electron that might trap itself beside it wasn't sought. Only the nearest neighbours are listed, so longer bonds may be left out.", "The remaining notes are on the crystal's structure and ground state.", "The gap in r²SCAN is typically 20 to 30% too narrow, by our tests."], "caution": "Some of these results are doubtful; see the notes after them.", "values": {"stable_charges": null, "transition_levels": null}, "structure": {"cell": {"a": 4.734, "b": 8.421, "c": 7.083, "beta": 114}, "sites": [["Sn", "2a", 0, 0, 0], ["S", "4e", 0.3432, 0.1589, 0.7092], ["O", "4e", 0.0859, 0.0769, 0.7522], ["O", "4e", 0.2746, 0.1619, 0.2107], ["O", "4e", 0.3693, 0.6511, 0.581]], "relaxed_in": "r²SCAN", "starting_structure": "a guess, made by putting other elements into another crystal's structure, and relaxing or resizing it with learned potentials"}, "ground_state": {"method": "r²SCAN", "program": "our DFT code", "energy_above_hull_meV_per_atom": 53, "magnetic_order": "none"}, "notes_on_the_results": {"notes": ["The band edges are HSE06's, by our DFT code, 4.4 eV apart. Aligned by the mean electrostatic potential, HSE06's valence-band top lies 0.66 eV below r²SCAN's, and its conduction-band bottom 0.24 eV above r²SCAN's, whose gap is 3.48 eV with the supercell's settings. These values leave out spin–orbit coupling, which hardly changes the ground state's gap. Unless it is said below, a deep level stays put while those edges move, so its depth changes by that edge's shift.", "The defect's levels aren't settled, since at a charge of +2 a run didn't finish or didn't settle, and at a charge of −2 the whole cell rearranged. Started from the same rearrangement, the perfect supercell gains nothing that matters in PBEsol, so the rearrangement is the defect's own, and reaches too far for this cell.", "The study goes on without counting those runs of the defect, so none of the numbers below is settled. That leaves no calculated state at a charge of +2, though one there may be stable. It may lie far lower, so any formation energy below may be far too high, and any charge beyond those that were calculated is a guess. As the Fermi level rises through the gap, the defect's charge goes from +1 to 0, then −2. (+1/0) lies 1.15 eV above the valence-band top and 3.23 eV below the conduction-band bottom: its hole traps itself on and around one S (one with 3 O neighbours). That comes from the closed shell's own orbital, counted from the band edge, which avoids the self-interaction that spreads such a carrier. This level moves with that edge, so HSE06's shift is no part of its depth. In our tests a carrier that spreads this far over its neighbours came out 0.2 to 0.3 eV too deep in a cell of the usual size. This study doesn't try the perfect crystal, which may trap a hole as deeply by itself. (0/−2) lies 3.74 eV above the valence-band top and 0.64 eV below the conduction-band bottom. It takes more than one electron at once (negative U), and there the charge −1 lies 0.35 eV higher.", "At a charge of 0, it has 6 O at 2.04 to 2.07 Å, where Sn had 6 O at 2.05 Å. At a charge of −2, it has 6 O at 1.99 to 2.09 Å, where Sn had 6 O at 2.05 Å, and 2 O atoms have moved 1.1 Å off their sites. At a charge of +1 the defect has the trapped hole. 38% of its orbital is on one S, with 53% in all on three O nearby. The S's 3 bonds to O, of 1.52 to 1.56 Å, shorten by 0.07 Å. At one O, the angle between its two bonds opens from 137° to 146°.", "Formation energy, not settled: 0.11 eV with the Fermi level in mid-gap (−1.04 eV at the valence-band top and −1.16 eV at the conduction-band bottom), under the conditions of growth that favour the defect most, with chemical potentials, counted from the elements at 0 K, of −8.83 eV for Hf and −2.16 eV for Sn, in equilibrium with solid Sn(SO₄)₂ from the Materials Project and solid Hf(SO₄)₂ (structure by analogy). Where the energy is below zero, the defect would form until it had moved the Fermi level. These energies put the crystal 53 meV per atom above its competing phases of other formulas, so it is taken as level with them, which narrows the chemical potentials' range or fixes them.", "At a charge of +1 the defect can capture an electron from the conduction-band bottom, which frees 3.23 eV. Its luminescence isn't settled, since its levels aren't, so these numbers are only for information. The atoms then move, by 3.3 amu^½ Å in mass-weighted distance, and give 1.78 eV to phonons, so the emission peaks at 1.44 eV. Of that relaxation, 0.35 eV is the correction for the cell's size, mostly for the ions' polarisation beyond it. The motion and its forces are only those within the cell. By the forces that set off that motion, the phonons' mean energy is 95 meV, and so the Huang–Rhys factor is 19. That makes the band 0.97 eV wide at half its height in the cold, and 0.99 eV at 300 K. The two states' parabolas cross 0.29 eV up, which is the classical barrier to capture without light. Any error in HSE06's gap passes into these energies.", "At a charge of +2 and −2 at least one starting structure didn't settle, or rearranged the whole cell, and is left out. Where Hf has a partly filled d or f shell, its levels are less sure, since r²SCAN misplaces such a shell.", "These further numbers aren't settled. Another state at a charge of −2 isn't counted, since the whole cell rearranged. If it is counted, then by r²SCAN's own states, at 0, −1 and −2, without the trapped one, (0/−2) lies 0.74 eV below the conduction-band bottom."], "on_the_method": {"known_error": "This sort of defect wasn't checked systematically, but donors' levels deeper than 0.1 eV were 0.4 eV from measured ones on average, and anion vacancies' 0.6 eV; formation energies were 0.5 eV off for Schottky and Frenkel pairs, nearly all in halides, and a like calculation of neutral oxygen vacancies was 0.8 eV off."}}, "run_times": {"this_property": ["Our DFT code, r²SCAN single point (18 atoms, 40 k-points): 17 s on 4 vCPUs (Intel Xeon).", "Our DFT code, HSE06 single point with band energies (18 atoms, 24 k-points, bands at 2 k-points): 40 s on 16 vCPUs (AMD EPYC).", "Our DFT code, r²SCAN single point with band energies (18 atoms, 72 k-points, bands at 4 k-points): 32 s on 4 vCPUs (Intel Xeon).", "Our DFT code, r²SCAN DFPT Γ-point phonons, permittivity and Born charges with their ground state (18 atoms, 40 k-points, further k-points of its own for the field's response): 29 s on 16 vCPUs (AMD EPYC).", "pydefect, finite-size charge corrections, 20 runs: 2 to 5 s each on 4 vCPUs, summing to 60 s.", "Its runs, timed or not, include those on the perfect crystal, and any on an element, but not those behind its hull of competing phases."]}}